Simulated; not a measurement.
{"formula": "TlAuThTe3", "space_group": "Cmcm", "property": "orbital make-up of the electronic states", "method": {"name": "r²SCAN+rVV10, with Löwdin's projections of the states", "program": "our DFT code", "known_error": "In our tests on 61 crystals, our DFT code and VASP agreed within 0.05 eV on a centre and 1 point on a share nine times in ten, but another choice of orbitals often changes a share by 10 to 60% of itself, and typically moves a centre by 0.1 eV, or by 0.3 for an early metal's d and 0.7 for a metal's p."}, "notes": ["Our DFT code projects the states on free atoms' orbitals, made orthogonal by Löwdin's method, and our own script averages over energy, so counts and shares are approximate.", "A shell's centre is the mean energy of the middle 80% of its filled states, over all its element's atoms, and its marks are the means around their 10% and 90% points. Its count includes its share of the bonds, so a formally empty shell has one too.", "The shares of the highest filled and the lowest empty state are means over any states that are degenerate with them. Those within 0.3 eV can differ, since a flatter band nearby can outweigh that state.", "In reality the 5f states of Th are much changed by spin–orbit coupling and by correlation, which are left out, so their figures are only a rough guide.", "The rest of the states lies in shells that aren't named, such as most elements' outer s, or in no orbital, as between the atoms. Most metals' empty p shells aren't projected on, so their neighbours' counts and shares take in part of that weight.", "The d shell of Th is wide enough to take in part of the neighbours' states, so its weight in the filled states can be too high.", "The f shell of Th is empty in the free atom, so its count is mixed in from other states, and its weight in the filled states depends much on the projection.", "r²SCAN puts the empty f levels of Th too low, so their share of the lowest empty states can be too high.", "The remaining notes are on the crystal's structure and ground state.", "The gap in r²SCAN+rVV10 is typically 20 to 30% too narrow, by our tests.", "With spin–orbit coupling a gap in r²SCAN+rVV10 is usually too narrow, so it needn't be nearer the real one than the gap without."], "values": {"filled_shells": {"Tl 6s": {"electrons_per_atom": 1.9, "centre_eV": -4.94, "lower_mark_eV": -6.1, "upper_mark_eV": -1.5}, "Tl 6p": {"electrons_per_atom": 1.1, "centre_eV": null, "lower_mark_eV": null, "upper_mark_eV": -1.2}, "Au 5d": {"electrons_per_atom": 9.7, "centre_eV": -4.05, "lower_mark_eV": -4.8, "upper_mark_eV": -1.9}, "Th 6d": {"electrons_per_atom": 2.5, "centre_eV": null, "lower_mark_eV": null, "upper_mark_eV": -1.1}, "Th 5f": {"electrons_per_atom": 0.6, "centre_eV": -1.28, "lower_mark_eV": -4.5, "upper_mark_eV": -0.4}, "Te 5s": {"electrons_per_atom": 1.7, "centre_eV": -10.86, "lower_mark_eV": -11.5, "upper_mark_eV": -7.8}, "Te 5p": {"electrons_per_atom": 4.4, "centre_eV": -2.3, "lower_mark_eV": -4.8, "upper_mark_eV": -0.7}}, "shares_within_0.3_eV_of_the_valence_band_top_percent": {"Te 5p": 62, "Au 5d": 15, "Th 5f": 10, "Th 6d": 5, "Tl 6s": 4, "Tl 6p": 1, "the rest": 3}, "shares_within_0.3_eV_of_the_conduction_band_bottom_percent": {"Th 6d": 51, "Th 5f": 14, "Tl 6p": 13, "Te 5p": 11, "Au 5d": 2, "Te 5s": 1, "the rest": 8}, "shares_of_the_highest_filled_state_percent": {"Te 5p": 67, "Au 5d": 17, "Th 5f": 14, "the rest": 2}, "shares_of_the_lowest_empty_state_percent": {"Th 6d": 40, "Tl 6p": 30, "Te 5p": 13, "Au 5d": 2, "the rest": 14}}, "structure": {"cell": {"a": 4.4, "b": 15.314, "c": 11.403}, "sites": [["Tl", "4c", 0, 0.2401, 0.25], ["Au", "4c", 0, 0.532, 0.25], ["Th", "4a", 0, 0, 0], ["Te", "4c", 0, 0.9169, 0.25], ["Te", "8f", 0, 0.3591, 0.556]], "relaxed_in": "r²SCAN+rVV10", "starting_structure": "a calculated one from the Open Quantum Materials Database"}, "ground_state": {"method": "r²SCAN+rVV10", "program": "our DFT code", "energy_above_hull_meV_per_atom": 0, "magnetic_order": "none"}, "notes_on_the_results": {"notes": ["Part of Tl 6p lies far down, among the s bands, which pull its lower mark down to −11.0 eV, and can pull its centre too, which comes out at −4.12 eV, so neither is given as a value.", "Part of Th 6d lies far down, among the s bands, which pull its lower mark down to −9.4 eV, and can pull its centre too, which comes out at −3.06 eV, so neither is given as a value.", "Energies are from the valence-band top, and states are counted down to −12 eV, or −17 for Tl 6s, Tl 6p, Th 6d, Te 5s and Te 5p. A shell may have gaps between its marks, so its centre is a mean and needn't be a level. Weight in a distant band can pull a mark far out, and the centre too.", "These states are calculated without spin–orbit coupling, which would split Au 5d, Te 5p, Th 5f, Th 6d and Tl 6p."]}, "run_times": {"this_property": ["Our DFT code, r²SCAN+rVV10 single point with density of states (12 atoms, 108 k-points, 845-point k-mesh for the density of states): 55 s on 16 vCPUs (Intel Xeon)."]}}